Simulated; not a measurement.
{"formula": "Cs2Rb4ZnFeO5", "space_group": "Cm", "property": "refractive index and optical absorption", "method": {"name": "r²SCAN+U by independent particles, moved to HSE06's gap, without excitons, local fields, phonons or spin–orbit coupling", "program": "dft", "known_error": "We have no test on magnets, and in our tests on 54 other crystals with direct gaps over 1.2 eV, it missed the refractive index measured below the gap by 3% on average."}, "notes": ["In a magnet one shift for all transitions is crude, and those within an ion's own shell, which colour many such crystals, are missing.", "The onsets share the error of HSE06's gap. In our tests on 44 magnetic insulators of 3d metals, HSE06 missed the measured gap, mostly an edge of absorption, by 0.7 eV on average, and was usually too wide.", "The remaining notes are on the crystal's structure and ground state.", "In our tests on oxides, the gap in r²SCAN with a U missed measured ones by 0.5 eV on average, and was about as often too wide as too narrow.", "r²SCAN+U can choose the wrong magnetic order, or give one to a crystal that really has none."], "structure": {"cell": {"a": 7.142, "b": 11.977, "c": 7.031, "beta": 91.63}, "sites": [["Cs", "2a", 0, 0, 0], ["Cs", "2a", 0.3244, 0, 0.6055], ["Rb", "4b", 0.1532, 0.2643, 0.3022], ["Rb", "4b", 0.1616, 0.281, 0.8051], ["Zn", "2a", 0.4598, 0, 0.1139], ["Fe", "2a", 0.8576, 0, 0.493], ["O", "2a", 0.6631, 0, 0.3016], ["O", "4b", 0.3644, 0.1382, 0.0343], ["O", "4b", 0.4568, 0.3639, 0.5777]], "relaxed_in": "r²SCAN+U (U = 2.5 eV on Fe)", "starting_structure": "a calculated one from the Open Quantum Materials Database"}, "values": {"refractive_index_at_long_wavelengths": 1.82, "electronic_permittivity": 3.32, "refractive_index_at_589_nm": 1.9, "refractive_index_at_589_nm_by_polarisation": {"at 34° from c": 1.89, "along b": 1.89, "at 36° from a": 1.92}, "birefringence_at_long_wavelengths": 0.018, "birefringence_at_589_nm": 0.032, "abbe_number": null, "onset_of_direct_absorption_at_1_per_μm_eV": 2.57, "onset_above_band_gap_eV": 0.13, "onset_of_direct_absorption_at_10_per_μm_eV": 3.59, "direct_absorption_at_589_nm_per_μm": 0, "efficiency_of_an_ideal_solar_cell_0.5_μm_thick_by_direct_absorption_percent": 10.0}, "ground_state": {"method": "r²SCAN+U", "program": "dft", "energy_above_hull_meV_per_atom": 0, "magnetic_order": "antiferromagnetic"}, "notes_on_the_results": {"notes": ["Every transition is moved up by 0.50 eV, which makes the least direct gap 2.47 eV, as in HSE06. The band gap in HSE06 is 2.43 eV, and without phonons nothing is absorbed between the two.", "The transition across r²SCAN+U's least direct gap is weak: its Kane energy 2|p|²/m is 0.49 eV, as a mean over polarisations. That is summed over the 2 transitions within about 0.03 eV of the lowest. No transition at that point up to 3.0 eV higher has a mean Kane energy of 1 eV.", "Some polarisation reaches 1 per μm at 2.51 eV, and at 3.07 eV all of them do, a spread of 0.57 eV. The first polarisation lies at 41° from a and the last at 44° from a, 85° apart.", "Up to 9 eV, the mean ε₂, smoothed by 0.1 eV, has peaks of 1.1 at 3.6 eV and 3.0 at 6.1 eV.", "The mean index rises by 0.0961 from 656 to 486 nm, for an Abbe number of 9.4, which doesn't count, since the crystal absorbs at or near those wavelengths.", "Sunlight (AM1.5G) offers 7.0 mA/cm² above the band gap of 2.43 eV, of which a film 500 nm thick on a mirror, with no reflection at its front, absorbs 5.1. With only the radiative loss of a perfect absorber with that gap, a film's efficiency would be 10.0%."]}, "run_times": {"this_property": ["HSE06 single point with band energies, 2 runs (26 atoms, 12 k-points, bands at 7 k-points, spin-polarised): 83 s to 1.8 min each on 32 vCPUs.", "PBEsol+U single point, 2 runs (26 atoms, 6 k-points, spin-polarised): 14 to 27 s each on 4 vCPUs.", "PBEsol+U search for the lowest filling of the orbitals (26 atoms, 6 k-points, spin-polarised, light settings): 31 s on 4 vCPUs (Intel Xeon).", "r²SCAN+U single point with independent-particle optics (26 atoms, 64 k-points, 32-point k-mesh for the optics, 233 bands, k·p interpolation between the k-points, spin-polarised): 8.0 min on 16 vCPUs (Intel Xeon).", "r²SCAN+U single point with independent-particle optics (26 atoms, 64 k-points, 1 k-point for the optics, 54 empty bands, spin-polarised): 3.4 min on 16 vCPUs (Intel Xeon).", "Together these used 4.8 vCPU-hours."]}}